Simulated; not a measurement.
{"formula": "NaBa2ReO6", "space_group": "Fm-3m", "property": "band gap under pressure", "method": {"name": "r²SCAN, from cells of slightly less and more volume with the shape and atoms relaxed, at 0 K", "program": "dft", "known_error": "In our tests of r²SCAN on nine mostly stiff crystals without moments, the gap's dE/d ln V was on average 1.0 eV from the measured one and its dE/dP 7 meV per GPa, though a soft crystal's error per GPa can be many times that."}, "notes": ["The slopes leave out spin–orbit coupling, which can change them.", "The remaining notes are on the crystal's structure and ground state.", "The gap in r²SCAN is typically 20 to 30% too narrow, by our tests."], "caution": "Some of these results are doubtful; see the notes after them.", "values": {"gap_slope_with_pressure_meV_per_GPa": 6.8, "gap_slope_with_log_volume_eV": -0.64, "least_direct_gap_slope_with_log_volume_eV": -0.68, "hydrostatic_bulk_modulus_GPa": 93.9}, "structure": {"cell": {"a": 8.296}, "sites": [["Na", "4a", 0, 0, 0], ["Ba", "8c", 0.25, 0.25, 0.25], ["Re", "4b", 0.5, 0.5, 0.5], ["O", "24e", 0.274, 0, 0]], "relaxed_in": "r²SCAN", "starting_structure": "a measured one from the Crystallography Open Database"}, "ground_state": {"method": "r²SCAN", "program": "dft", "energy_above_hull_meV_per_atom": 0, "band_gap_eV": 2.36, "band_gap_with_spin_orbit_eV": 2.33, "magnetic_order": "none"}, "notes_on_the_results": {"notes": ["With 2% less and more volume (steps of 0.02 in ln V), and the shape and atoms relaxed, the pressure changes by +1.98 and −1.78 GPa, which is a bulk modulus of 93.9 GPa.", "The r²SCAN gap changes by +13 meV when squeezed and by −13 meV when stretched, so dE/d ln V is −0.64 eV and dE/dP is 6.8 meV per GPa.", "The least direct gap changes by +14 meV when squeezed and by −13 meV when stretched, so its dE/d ln V is −0.68 eV and its dE/dP is 7.3 meV per GPa.", "A slope of under 1 eV in the volume is within the method's error, so even its sign is unsure."]}, "run_times": {"this_property": ["r²SCAN relaxation in a fixed cell, 3 runs (10 atoms, 7×7×7 k-mesh): from 10 s (1 step) to 18 s (3 steps) on 4 vCPUs (AMD EPYC), summing to 41 s.", "r²SCAN single point with band energies, 3 runs (10 atoms, 4×4×4 k-mesh, bands at 23 k-points): 8 to 10 s each on 4 vCPUs (AMD EPYC), summing to 26 s.", "Together these used 4.5 vCPU-minutes."]}}